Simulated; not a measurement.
{"molecule": "NbF5(NH3)", "what": "The cross section and rate for the ionisation of amminepentafluoroniobium by electrons, with its polarisability, in the gas", "formula": "H3F5NNb", "ligands": {"NH3": "ammine"}, "about": "Each species is calculated as one molecule in vacuum, in its lowest form found. Molecules are chosen to fill series, and some have never been made.", "series": ["The ions of NbF5L (L neutral), in the gas"], "method": {"structure": "The lowest form found of the neutral, a singlet, from starts that the learned potential OrbMol-v2 proposed. It was relaxed in ωB97X-D3(BJ), in PySCF.", "cross_section": "The binary-encounter-Bethe (BEB) model of Kim and Rudd (Phys. Rev. A 50, 3954), a formula with no fitted constant, on the binding and kinetic energies of Hartree–Fock orbitals from PySCF 2.15.1. Those are in def2-TZVP. The level with the largest share (95%) of the orbital that ωB97X-D3(BJ)'s ion lacks is moved to ωB97M-V's vertical ionisation energy, as is any that lies above that, and the others keep Hartree–Fock's energies, which are often too deep. The rates depend strongly on those levels, so they're rougher than the peak. It's the total over all the ions that a collision gives, but leaves out excitation followed by autoionisation. Orbitals of like energies are listed together. Atoms beyond Ne have that basis uncontracted, and SBKJC core potentials, after Huo and Kim (Chem. Phys. Lett. 319, 576). Ionisation from those cores is left out.", "on_G₀W₀'s_levels": "The same sum, on ωB97X-D3(BJ)'s orbitals in that basis, with their binding energies from PySCF's G₀W₀ (density-fitted, by analytic continuation), and with no level moved. Each estimates a band of the photoelectron spectrum, without spin–orbit coupling, though beyond about 20 eV a real band often breaks up into satellites. Levels that DFT puts deeper than 40 eV only keep DFT's energies, and are marked so. A level's make-up is Löwdin's, in the free atoms' orbitals.", "dipole_and_polarisability": "ωB97M-V without its VV10 term, in PySCF, with all electrons in x2c-TZVPPall and diffuse functions. The polarisability is the electronic part alone, from the dipole in small static fields."}, "checks_against_measurements": ["On 1 measured peak cross section of a transition metal's compound, BEB on Hartree–Fock's levels is off by 0.30 Å² (2.0%), but that is too few to judge. BEB on G₀W₀'s levels is off by 9.7%.", "The rates, and the cross sections away from the peak, aren't checked.", "On 23 measured first photoelectron bands of transition metals' compounds (mostly closed shells), G₀W₀ is off by a mean of 0.25 eV (2.6%) and at most 0.7 eV, which passes the limit of 5% that was set beforehand. Their deeper levels aren't checked.", "On 16 measured polarisabilities (of hydrides, halides, three metallocenes and OsO4), ωB97M-V is off by a mean of 0.31 Å³ (3.6%), which passes the limit of 6% that was set beforehand, as do its trends. It had no case like this one, so this counts as unchecked."], "vertical_ionisation_energy_eV": {"ωB97M-V": 13.33, "PBE0-D3(BJ)": 12.99, "r²SCAN-D4": 12.53, "B2GP-PLYP-D3(BJ)": 13.4, "CCSD(T)": 13.5}, "Hartree–Fock_orbitals_[binding_eV,kinetic_eV,electrons]": [[15.3, 54.6, 2, "moved to the ionisation energy"], [16.6, 89.5, 2], [17.3, 85.7, 10], [17.8, 80.4, 6], [19.0, 70.8, 4], [19.0, 79.8, 2], [19.5, 70.8, 2], [20.0, 76.5, 2], [20.2, 63.0, 2], [20.3, 41.8, 2], [20.3, 56.3, 2], [34.0, 49.8, 2], [41.4, 106.7, 4], [42.7, 104.7, 6], [52.0, 48.5, 6], [81.1, 31.4, 2], [425.8, 601.8, 2], [715.5, 1013.4, 10]], "BEB_cross_section_Å²": {"15 eV": 0.0803, "20 eV": 0.833, "30 eV": 4.06, "50 eV": 7.69, "70 eV": 9.38, "100 eV": 10.2, "200 eV": 9.57, "500 eV": 6.39, "1000 eV": 4.08}, "its_peak": {"eV": 118, "Å²": 10.3}, "BEB_rate_coefficient_for_Maxwellian_electrons_m³_per_s": {"kT = 2 eV": {"value": 1.8e-17, "with_the_methods'_highest_and_lowest_ionisation_energies": [1.7e-17, 2.4e-17]}, "kT = 3 eV": {"value": 3.2e-16, "with_the_methods'_highest_and_lowest_ionisation_energies": [3.1e-16, 3.7e-16]}, "kT = 5 eV": {"value": 4.2e-15, "with_the_methods'_highest_and_lowest_ionisation_energies": [4.1e-15, 4.5e-15]}, "kT = 10 eV": {"value": 3.8e-14, "with_the_methods'_highest_and_lowest_ionisation_energies": [3.8e-14, 3.9e-14]}}, "on_G₀W₀'s_levels": {"G₀W₀_levels_[binding_eV,kinetic_eV,electrons,make-up]": [[13.6, 62.8, 2, "56% N 2p, 34% F 2p"], [14.1, 92.2, 2, "100% F 2p"], [14.7, 88.0, 10, "98% F 2p"], [15.2, 84.1, 4, "97% F 2p"], [15.5, 76.5, 2, "85% F 2p"], [16.4, 74.1, 6, "79% F 2p"], [16.8, 68.4, 2, "76% F 2p, 23% Nb 4d"], [17.3, 76.5, 4, "74% F 2p"], [19.0, 38.4, 4, "62% N 2p, 28% H 1s"], [30.0, 50.7, 2, "61% N 2s, 34% H 1s"], [35.3, 109.6, 4, "93% F 2s"], [36.3, 106.2, 6, "86% F 2s"], [45.7, 46.7, 6, "92% Nb 4p", "DFT's"], [70.7, 31.3, 2, "97% Nb 4s", "DFT's"], [394.2, 601.4, 2, "100% N 1s", "DFT's"], [673.7, 1012.9, 10, "100% F 1s", "DFT's"]], "BEB_cross_section_Å²": {"15 eV": 0.119, "20 eV": 2.07, "30 eV": 5.99, "50 eV": 10.2, "70 eV": 12.0, "100 eV": 12.8, "200 eV": 11.6, "500 eV": 7.59, "1000 eV": 4.82}, "its_peak": {"eV": 109, "Å²": 12.8}, "BEB_rate_coefficient_for_Maxwellian_electrons_m³_per_s": {"kT = 2 eV": 4.2e-17, "kT = 3 eV": 6.8e-16, "kT = 5 eV": 7.4e-15, "kT = 10 eV": 5.7e-14}, "agreement": "Its first level, at 13.63 eV, is 2% above ωB97M-V's vertical ionisation energy. Its peak is 24% above that on Hartree–Fock's levels, and its rate at kT = 3 eV is 110% above theirs."}, "in_ωB97M-V": {"dipole_moment_D": 4.69, "mean_polarisability_Å³": 7.99}, "atoms_in_ωB97X-D3(BJ)_Å": "Nb 0.000 0.000 0.000; F 0.979 -0.425 -1.543; F -0.446 0.252 1.805; F -1.583 0.529 -0.782; F -0.360 -1.828 0.217; F 0.892 1.650 0.046; N 1.989 -0.696 0.983; H 2.413 -1.436 0.433; H 1.816 -1.049 1.919; H 2.647 0.075 1.046", "run_times": ["ωB97X-D3(BJ) relaxations of a neutral species, with its vibrations, and its single points in four functionals and with spin–orbit coupling, and its ions at that structure, its Hartree–Fock orbitals and its dipole in small fields, in PySCF (10 atoms): 768 s on 8 vCPUs (AMD EPYC).", "ωB97X-D3(BJ) single points of a neutral and its cation, with the neutral's Hartree–Fock orbitals and G0W0 levels, in PySCF (10 atoms): 87 s on 8 vCPUs (AMD EPYC)."]}